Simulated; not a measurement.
{"formula": "C15H8Cl2Fe2O7", "space_group": "P-1", "property": "Bader charges", "method": {"name": "r²SCAN+rVV10, with Bader's analysis of the density", "program": "our DFT code", "known_error": "In our tests on over 100 crystals, our DFT code's and VASP's mean charges of an element differed by 0.01 e in the median, and by about 0.3 e at most, in perchlorates, where our DFT code's match a calculation with all the electrons."}, "notes": ["Sites are numbered by element in the order of the structure's list, and are given only where an element's atoms differ by 0.05 e or more.", "A Bader charge is not an oxidation state: in a salt it's usually smaller, and in an alloy it also counts how the atoms share the space.", "Our own script averages the atoms' charges, and gives any maximum of the density on a bond between two like atoms of a non-metal or metalloid to those atoms.", "The remaining notes are on the crystal's structure and ground state.", "In a crystal of molecules, the gap in r²SCAN+rVV10 was typically 35 to 45% narrower than by G₀W₀ in our tests."], "values": {"mean_charges_e": {"Fe": 0.87, "H": 0.08, "C": 0.42, "O": -1.19, "Cl": -0.22}, "charges_of_unlike_sites_e": {"C1": -0.1, "C2": -0.15, "C3": -0.02, "C4": -0.14, "C5": 1.02, "C6": 0.99, "C7": -0.02, "C8": 1.01, "C9": -0.09, "C10": 1.09, "C11": -0.12, "C12": -0.15, "C13": 1.01, "C14": 1.01, "C15": 1.02}, "mean_basin_volumes_Å3": {"Fe": 9.0, "H": 6.2, "C": 9.4, "O": 19.2, "Cl": 28.3}}, "structure": {"cell": {"a": 7.289, "b": 10.361, "c": 11.884, "alpha": 106.3, "beta": 107.64, "gamma": 89.44}, "sites": [["Fe", "2i", 0.0359, 0.4493, 0.2597], ["Fe", "2i", 0.3739, 0.0949, 0.7754], ["H", "2i", 0.0403, 0.2664, 0.0545], ["H", "2i", 0.0413, 0.2207, 0.6853], ["H", "2i", 0.1079, 0.0942, 0.5654], ["H", "2i", 0.2125, 0.7141, 0.955], ["H", "2i", 0.2716, 0.9352, 0.545], ["H", "2i", 0.3047, 0.3134, 0.1785], ["H", "2i", 0.4202, 0.3894, 0.3433], ["H", "2i", 0.4367, 0.8453, 0.6394], ["C", "2i", 0.0405, 0.7535, 0.7883], ["C", "2i", 0.0653, 0.711, 0.8969], ["C", "2i", 0.087, 0.0284, 0.7186], ["C", "2i", 0.1068, 0.127, 0.66], ["C", "2i", 0.1081, 0.5425, 0.1748], ["C", "2i", 0.1368, 0.5503, 0.4144], ["C", "2i", 0.1486, 0.2778, 0.2973], ["C", "2i", 0.1989, 0.4974, 0.7472], ["C", "2i", 0.201, 0.9169, 0.7061], ["C", "2i", 0.2154, 0.8114, 0.7724], ["C", "2i", 0.2882, 0.3465, 0.2694], ["C", "2i", 0.3279, 0.9172, 0.6343], ["C", "2i", 0.3555, 0.237, 0.8956], ["C", "2i", 0.4415, 0.9639, 0.1193], ["C", "2i", 0.4917, 0.8357, 0.2977], ["O", "2i", 0.158, 0.5978, 0.1169], ["O", "2i", 0.2082, 0.6112, 0.5156], ["O", "2i", 0.3225, -0.0003, 0.0492], ["O", "2i", 0.3487, 0.4612, 0.7504], ["O", "2i", 0.3362, 0.3293, 0.9699], ["O", "2i", 0.3724, 0.7733, 0.8151], ["O", "2i", 0.4098, 0.7966, 0.3516], ["Cl", "2i", 0.0536, 0.9469, 0.1838], ["Cl", "2i", 0.2064, 0.2498, 0.4417]], "relaxed_in": "r²SCAN+rVV10", "starting_structure": "a measured one from the Crystallography Open Database"}, "ground_state": {"method": "r²SCAN+rVV10", "program": "our DFT code", "energy_above_hull_meV_per_atom": 381, "magnetic_order": "none"}, "notes_on_the_results": {"notes": ["The basins leave out 2% of the cell, where the density is under 0.001 electrons per bohr³.", "The remaining notes are on the crystal's structure and ground state.", "Its volume ends 7% smaller than in the measured structure from which it began. The calculation leaves out thermal and zero-point expansion."]}, "run_times": {"this_property": ["Our DFT code, r²SCAN+rVV10 single point with Bader charges (68 atoms, 60 k-points): 2.1 min on 16 vCPUs (Intel Xeon)."]}}